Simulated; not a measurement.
{"series": "Crystals of M2(C10H22N2O2)(Me)4 (C10H22N2O2 is CC(C)(C)N([O-])CCN([O-])C(C)(C)C; Me is [CH3-])", "what_changes": "the metal M, or the crystal's form", "about": "These values are gathered from the members' own records, and the series may have further members that aren't given here. A pair of members is compared in the methods that have both. The methods disagree on it if two put it in opposite orders, each by more than any stated margin, and it's otherwise too close to tell if one is within that margin. Signs are counted likewise. A percentage is null where the mean size is within the margin. Agreement between methods doesn't show that they're right.", "quantities": [{"quantity": "the static energy of sublimation, in kJ/mol", "methods_and_checks": ["Plane-wave PAW DFT in VASP 6.6.1, at 520 eV, without spin–orbit coupling. rev-vdW-DF2 relaxed the crystal, with its cell and in its starting symmetry unless a mode at Γ proved clearly unstable, and the free molecule. r²SCAN-D4, r²SCAN+rVV10 and, in all but the dearest crystals, PBE0-D4 are single points on those structures. The compound is taken to stay this crystal and to evaporate whole: melting, other crystal forms, the loss of a ligand and decomposition weren't calculated, so a value doesn't show that it can be sublimed. In a check against measurements, rev-vdW-DF2 met our marks for enthalpies and temperatures, but missed our mark for changes between like compounds. They're mostly halides, carbonyls, cyclopentadienyls and β-diketonates, with no amide or alkoxide. Some vibrations, single points and gases' shapes were redone after its first scores. On 69 measured crystals the enthalpy's mean error was 13% in rev-vdW-DF2, 13% in r²SCAN-D4, 19% in r²SCAN+rVV10 and 11% in PBE0-D4, with biases of +8%, +3%, +17% and +3%. Part of that is the measurements', as two of one compound differ by 13% on average, in the 39 that have several. In rev-vdW-DF2 the change between 92 like pairs was off by 14 kJ/mol (81% of its mean size), with the right sign in 40 of the 53 changes of 10 kJ/mol or more. On 29, the kelvins at which a measured pressure is reached were off by 8%, 12%, 8% and 12%, in that order of methods, and the pressures by a mean 1.0, 1.6, 1.0 and 1.7 powers of ten. For the 16 metal-organics, hypothetical packings included, log10 of the calculated pressure over the measured one averaged +1.2, +1.9, +0.1 and +2.4, and 9 M(acac)3's entropies of sublimation were 12 to 20% too high, which r²SCAN+rVV10's high enthalpies offset. Hypothetical packings were off by 24% in 25 enthalpies and 15% in 6 temperatures, in rev-vdW-DF2. The worst temperature, ZrBr4's, was off by -44%."], "members": [{"member": "Ga2(C10H22N2O2)(Me)4 in C2/c, COD 7003668", "rev-vdW-DF2": 116.8, "r²SCAN-D4": 107.1, "r²SCAN+rVV10": 120.5, "PBE0-D4": 104.4}, {"member": "In2(C10H22N2O2)(Me)4 in C2/c, hypothetical, packed as its analogue in COD 7003668", "note": "In is larger than Ga, and has few and small ligands here, so the real compound may well form bridges, and be far less volatile.", "rev-vdW-DF2": 120.3, "r²SCAN-D4": 109.1, "r²SCAN+rVV10": 126.4, "PBE0-D4": 104.6}], "agreement": {"margin": 2.0, "all methods": {"on_each_member's_sign": {"agree": 2, "disagree": 0}, "on_each_pair's_order": {"agree": 0, "disagree": 0, "too_close_to_tell": 1}}, "r²SCAN-D4 against rev-vdW-DF2": {"on_each_member's_sign": {"agree": 2, "disagree": 0}, "on_each_pair's_order": {"agree": 0, "disagree": 0, "too_close_to_tell": 1}, "mean_difference": -10.5, "mean_absolute_difference_as_percent_of_the_mean_size": 8.8, "mean_absolute_difference_in_changes_between_members_as_percent_of_their_mean_size": 42.9}, "r²SCAN+rVV10 against rev-vdW-DF2": {"on_each_member's_sign": {"agree": 2, "disagree": 0}, "on_each_pair's_order": {"agree": 1, "disagree": 0}, "mean_difference": 4.9, "mean_absolute_difference_as_percent_of_the_mean_size": 4.1, "mean_absolute_difference_in_changes_between_members_as_percent_of_their_mean_size": 68.6}, "PBE0-D4 against rev-vdW-DF2": {"on_each_member's_sign": {"agree": 2, "disagree": 0}, "on_each_pair's_order": {"agree": 0, "disagree": 0, "too_close_to_tell": 1}, "mean_difference": -14.0, "mean_absolute_difference_as_percent_of_the_mean_size": 11.9, "mean_absolute_difference_in_changes_between_members_as_percent_of_their_mean_size": 94.3}}}]}